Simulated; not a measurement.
{"title": "C₂H₄(g) → C₂H₄*, at two neighbouring top atoms (bare C and bare C) on otherwise H-covered 4H-SiC(000-1)", "sort": "addition to dangling bonds", "process": "epitaxy on 4H-SiC from the vapour, or its doping, pretreatment or contamination", "equation": "C₂H₄(g) → C₂H₄*", "surface": "H-covered 4H-SiC(000-1): the face that ends in C. Each dangling bond bears H, except at the reacting site. The site is two neighbouring top atoms (C and C), which are bare. What it costs to uncover a site isn't counted. In the equation, * marks a group on the surface.", "molecules": ["ethylene"], "series": [{"series": "addition to dangling bonds, as the reaction changes (crystal: 4H-SiC; face: (000-1); cover of the other sites: H; at two neighbouring top atoms (bare C and bare C))", "what_changes": "the reaction", "here": "C₂H₄(g) → C₂H₄*"}, {"series": "addition to dangling bonds, as the face changes (reaction: C₂H₄(g) → C₂H₄*; crystal: 4H-SiC; cover of the other sites: H)", "what_changes": "the face", "here": "(000-1), at two neighbouring top atoms (bare C and bare C)"}], "method": {"slab": "The slab has 8 atomic layers, and was built at the bulk's r²SCAN+rVV10 lattice constants. Its lowest two layers are held, as is the underside's ending of H. The top's reconstruction and cover were chosen, and weren't tested against others. For this record DFT relaxed all but the 36 held atoms of the slab's 118 (Si₄₈C₄₈H₂₂), in a periodic cell of 10.65 by 10.65 Å at 120° (0.98 nm²) that is 25 Å high.", "dft": "Plane-wave PAW DFT in our DFT code, with a cutoff of 510 eV (around which the plane waves fade out), a 2×2 mesh of k-points shifted from Γ by 0.5 and 0.5 of a step, Gaussian smearing of 0.02 eV and a dipole correction. Each gas is one molecule in a box, at the same cutoff. Structures were converged on r²SCAN+rVV10's own forces, to 0.03 eV/Å unless a doubt says otherwise, by our optimiser, in which a learned potential only chooses the next point. Each energy is then a single point with a search for lower electronic states, magnetic ones included. The values in HSE06-D3(BJ), rev-vdW-DF2, RPBE and ωB97M-V are such single points on r²SCAN+rVV10's structures, and not those methods' own minima or saddles. RPBE has no dispersion term, so can put a state that dispersion binds, as it does a large adsorbed molecule, far too high.", "search": "Paths were searched with the potential PET-MAD (PET-MAD-S 1.6, learned from r²SCAN without spin), with D3(BJ) added. From 1 choice of reacting atoms it relaxed 80 poses with the bonds half made, tried to climb from 1 of them to saddles, and drove the bonds from 10 other starts, and found 10 paths, repeats included. One of the lowest paths was then tried in DFT. Each saddle has a negative curvature in DFT, and was followed down on both sides. A lower path, or another reaction altogether, may exist. Any barrier between the gas and the path's start wasn't searched for in DFT.", "zero_point_terms": "They are harmonic, from the vibrations of 13 atoms at and around the reacting bonds, with all the others held. Each is for r²SCAN+rVV10's own states, and needn't suit a method whose value is between others.", "warnings": "The optimiser's points go through the program's interface for dynamics, which can warn of a trajectory's energy whenever the search jumps to an unrelated structure. A real change of electronic state at a given structure shows against its single point, and is then listed as a doubt."}, "known_errors": ["This sort of step missed our check against measurements. Against the measured activation energy of acetylene's sticking on Si(001), with zero-point terms added and the lowest of our mechanisms, r²SCAN+rVV10 was 0.50 eV too low (311% of its size). On the same structures the error was 0.48 eV (302%) in HSE06-D3(BJ), 0.41 eV (255%) in rev-vdW-DF2, 0.01 eV (6%) in RPBE. An apparent activation energy of sticking is only a rough measure of the saddle's energy from the gas.", "In 94 random steps of this kind, a second search with two to four times the tries found a path more than 0.1 eV lower, or one with no barrier, in 6, where barriers averaged 1.0 eV. Six slower ones hadn't ended, and neither search can find a mechanism that wasn't among its routes.", "On our structures, mostly of non-metals, VASP's single points repeated 133 of r²SCAN+rVV10's barriers to 0.008 eV on average (1% of their mean size), and 159 reaction energies to 0.012 eV (1%). A finer k-mesh moved such values by under 0.01 eV on average (under 1%), and by 0.17 eV at most.", "Energies are electronic ones, extrapolated to no smearing, with no zero-point, thermal or entropy terms and no spin–orbit coupling. They hold for this slab and coverage, and the slab's size wasn't varied for this case."], "doubts": ["Some of these results are doubtful; see the notes after them."], "reacting_bonds": {"site_and_mechanism": "one C atom bonds to each site", "bonds_to_form": ["C119–C6", "C120–C1"]}, "outcome": "One saddle was found on the path.", "values": [{"quantity": "barrier", "definition": "The energy of the saddle less that of the path's start.", "eV": {"r²SCAN+rVV10": -0.01, "HSE06-D3(BJ)": 0.02, "rev-vdW-DF2": -0.09, "RPBE": 0.16, "ωB97M-V": 0.07}, "agreement": "The slab's 4 methods with dispersion disagree on the sign, and span 0.16 eV.", "zero_point_term_to_add_eV": {"r²SCAN+rVV10": 0.02}}, {"quantity": "saddle's energy from the gas", "definition": "The energy of the saddle less that of the reactants apart. It's negative where the saddle lies below the gas's level.", "eV": {"r²SCAN+rVV10": -0.23, "HSE06-D3(BJ)": -0.26, "rev-vdW-DF2": -0.32, "RPBE": 0.33, "ωB97M-V": -0.18}, "agreement": "The slab's 4 methods with dispersion agree on the sign, and span 0.14 eV, or 61% of r²SCAN+rVV10's value. RPBE, without dispersion, has the opposite sign to r²SCAN+rVV10.", "zero_point_term_to_add_eV": {"r²SCAN+rVV10": 0.05}}, {"quantity": "reverse barrier", "definition": "The energy of the saddle less that of the path's end.", "eV": {"r²SCAN+rVV10": 3.32, "HSE06-D3(BJ)": 3.64, "rev-vdW-DF2": 3.41, "RPBE": 3.19, "ωB97M-V": 3.87}, "agreement": "The slab's 4 methods with dispersion span 0.55 eV, or 17% of r²SCAN+rVV10's value.", "zero_point_term_to_add_eV": {"r²SCAN+rVV10": -0.14}}, {"quantity": "largest rise", "definition": "Each method's own largest rise from one state to a later one, between the reactants and the products, among the states that it calculated. In r²SCAN+rVV10 it's from the path's start to the saddle.", "eV": {"r²SCAN+rVV10": -0.01, "HSE06-D3(BJ)": 0.02, "rev-vdW-DF2": 0.0, "RPBE": 0.33, "ωB97M-V": 0.07}, "agreement": "The slab's 4 methods with dispersion lie on both sides of zero, and span 0.08 eV.", "zero_point_term_to_add_eV": {"r²SCAN+rVV10": 0.02}}, {"quantity": "adsorption energy", "definition": "The energy of the path's start less that of the reactants apart. It's negative where the gas binds, before it reacts. Only places near the reacting sites were searched.", "eV": {"r²SCAN+rVV10": -0.22, "HSE06-D3(BJ)": -0.28, "rev-vdW-DF2": -0.22, "RPBE": 0.17, "ωB97M-V": -0.25}, "agreement": "The slab's 4 methods with dispersion agree on the sign, and span 0.06 eV, or 27% of r²SCAN+rVV10's value. RPBE, without dispersion, has the opposite sign to r²SCAN+rVV10.", "zero_point_term_to_add_eV": {"r²SCAN+rVV10": 0.02}}, {"quantity": "reaction energy", "definition": "The energy of the path's end less that of the reactants apart. It's negative where the step releases energy. The product is the minimum in which this path ends, and may not be the lowest.", "eV": {"r²SCAN+rVV10": -3.54, "HSE06-D3(BJ)": -3.9, "rev-vdW-DF2": -3.73, "RPBE": -2.86, "ωB97M-V": -4.05}, "agreement": "The slab's 4 methods with dispersion agree on the sign, and span 0.51 eV, or 14% of r²SCAN+rVV10's value. RPBE, without dispersion, has the same sign as r²SCAN+rVV10.", "zero_point_term_to_add_eV": {"r²SCAN+rVV10": 0.18}}], "rate_constants": {"about": "log₁₀ of rates in s⁻¹ over one saddle at one site, by harmonic transition-state theory. Each takes its method's energies, and r²SCAN+rVV10's quantum vibrations of the atoms that the zero-point terms cover, with those under 50 cm⁻¹ raised to that. The spread is that of the methods with dispersion. It isn't the whole error, since tunnelling, other paths, anharmonic motion and the other atoms' entropy are left out. None is given where a barrier is too low for the theory, or from a molecule that the method binds by under 3kT. They haven't been checked against measurements, and aren't rates of growth or etching.", "tables": [{"of": "From the gas over the saddle. It's for a free site and an ideal gas at 1 Torr, and holds while adsorbed molecules mostly desorb again. None is given where they would mostly fill the site.", "rates": [{"celsius": 1100, "log10_per_second": {"r²SCAN+rVV10": 2.9, "HSE06-D3(BJ)": 3.0, "rev-vdW-DF2": 3.2, "RPBE": 0.9, "ωB97M-V": 2.7}, "spread_in_decades": 0.5}, {"celsius": 1350, "log10_per_second": {"r²SCAN+rVV10": 2.9, "HSE06-D3(BJ)": 3.0, "rev-vdW-DF2": 3.2, "RPBE": 1.2, "ωB97M-V": 2.8}, "spread_in_decades": 0.4}, {"celsius": 1600, "log10_per_second": {"r²SCAN+rVV10": 3.0, "HSE06-D3(BJ)": 3.0, "rev-vdW-DF2": 3.2, "RPBE": 1.5, "ωB97M-V": 2.8}, "spread_in_decades": 0.4}]}, {"of": "Backwards from the path's end over the saddle.", "rates": [{"celsius": 1100, "log10_per_second": {"r²SCAN+rVV10": 3.2, "HSE06-D3(BJ)": 2.0, "rev-vdW-DF2": 2.9, "RPBE": 3.7, "ωB97M-V": 1.2}, "spread_in_decades": 2.0}, {"celsius": 1350, "log10_per_second": {"r²SCAN+rVV10": 5.1, "HSE06-D3(BJ)": 4.1, "rev-vdW-DF2": 4.8, "RPBE": 5.5, "ωB97M-V": 3.4}, "spread_in_decades": 1.7}, {"celsius": 1600, "log10_per_second": {"r²SCAN+rVV10": 6.5, "HSE06-D3(BJ)": 5.6, "rev-vdW-DF2": 6.2, "RPBE": 6.8, "ωB97M-V": 5.0}, "spread_in_decades": 1.5}]}]}, "notes": ["In the potential, 10 of the 10 paths that were found reached the product with no saddle."], "states": {"about": "All of these are r²SCAN+rVV10's, unless a key names another method. An atom's number is its place in the cell, and a bonded neighbour is any atom within about 1.3 times the sum of the covalent radii, which at a saddle can be a mere contact. Energies count from the surface before the step, with any arriving gas far away. An imaginary wavenumber is from DFT's curvature along a direction that the optimiser's model gave, so its size is a lower limit. Stiff vibrations are the harmonic ones above 1300 cm⁻¹, of the atoms around the reacting bonds alone. Atoms' moments are Hirshfeld's. A slab's gap and edges are those of the whole thin slab at its k-points, surface states and underside included, so they aren't the material's own. Those points omit Γ, so they can overstate even the slab's gap, and serve only to compare states. Where a molecule has no bound empty level, its LUMO is a state of its box. The dipole is the whole cell's, and is positive where its positive end is on top.", "in_order": [{"state": "the surface before the step", "is": "a minimum", "bonded_neighbours_Å": {"C1": "Si16 1.84, Si23 1.84, Si13 1.84", "C6": "Si16 1.84, Si20 1.84, Si17 1.84"}, "bader_charges_e": {"C1": -2.32, "C6": -2.32}, "moments_muB": {"cell": 2.0, "C1": 0.59, "C6": 0.59, "Si16": 0.11}, "gap_eV": {"r²SCAN+rVV10": 1.25, "HSE06-D3(BJ)": 1.89}, "band_edges_from_the_vacuum_eV": {"r²SCAN+rVV10": {"highest_filled": -4.38, "lowest_empty": -3.13}, "HSE06-D3(BJ)": {"highest_filled": -4.74, "lowest_empty": -2.85}}, "dipole_e_Å": 1.0}, {"state": "the arriving gas", "is": "a molecule of C₂H₄", "stiff_vibrations_per_cm": [1384, 1472, 1683, 3119, 3139, 3196, 3226], "bonded_neighbours_Å": {"C119": "H121 1.08, H122 1.08, C120 1.32", "C120": "H124 1.08, H123 1.08, C119 1.32"}, "bader_charges_e": {"C119": -0.03, "C120": -0.03}, "homo_lumo_gap_eV": {"r²SCAN+rVV10": 6.24, "HSE06-D3(BJ)": 7.1}}, {"state": "the path's start", "is": "a minimum", "energy_eV": -0.22, "lengths_Å": {"C119–C6": 3.25, "C120–C1": 3.18}, "stiff_vibrations_per_cm": [1377, 1466, 1671, 3122, 3132, 3189, 3217], "bonded_neighbours_Å": {"C1": "Si16 1.84, Si23 1.84, Si13 1.84", "C6": "Si16 1.84, Si20 1.84, Si17 1.84", "C119": "H122 1.08, H121 1.08, C120 1.33", "C120": "H123 1.08, H124 1.08, C119 1.33"}, "bader_charges_e": {"C1": -2.31, "C6": -2.31, "C119": -0.03, "C120": -0.03, "sum over the atoms from the gas": 0.0}, "moments_muB": {"cell": 0.0, "C1": -0.57, "C6": 0.57}, "gap_eV": {"r²SCAN+rVV10": 1.36, "HSE06-D3(BJ)": 2.0}, "dipole_e_Å": 0.97}, {"state": "the saddle", "is": "a saddle", "energy_eV": -0.23, "lengths_Å": {"C119–C6": 2.68, "C120–C1": 2.69}, "imaginary_wavenumber_per_cm": 105, "stiff_vibrations_per_cm": [1337, 1458, 1598, 3134, 3140, 3204, 3228], "bonded_neighbours_Å": {"C1": "Si16 1.84, Si23 1.84, Si13 1.84", "C6": "Si16 1.84, Si20 1.84, Si17 1.84", "C119": "H121 1.08, H122 1.08, C120 1.35", "C120": "H123 1.08, H124 1.08, C119 1.35"}, "bader_charges_e": {"C1": -2.31, "C6": -2.31, "C119": -0.03, "C120": -0.03, "sum over the atoms from the gas": 0.01}, "moments_muB": {"cell": 0.0, "C1": 0.5, "C6": -0.5, "C120": -0.12, "C119": 0.12}, "gap_eV": {"r²SCAN+rVV10": 1.45, "HSE06-D3(BJ)": 2.06}, "dipole_e_Å": 1.01}, {"state": "the path's end", "is": "a minimum", "energy_eV": -3.54, "lengths_Å": {"C119–C6": 1.57, "C120–C1": 1.57}, "stiff_vibrations_per_cm": [1473, 1488, 2999, 3008, 3024, 3048], "bonded_neighbours_Å": {"C1": "C120 1.57, Si16 1.87, Si13 1.88, Si23 1.91", "C6": "C119 1.57, Si16 1.87, Si17 1.88, Si20 1.91", "C119": "H122 1.09, H121 1.09, C6 1.57, C120 1.61", "C120": "H124 1.09, H123 1.09, C1 1.57, C119 1.61"}, "bader_charges_e": {"C1": -2.15, "C6": -2.15, "C119": 0.04, "C120": 0.04, "sum over the atoms from the gas": -0.03}, "gap_eV": {"r²SCAN+rVV10": 3.22, "HSE06-D3(BJ)": 3.79}, "dipole_e_Å": 1.08}]}, "structures": {"about": "Positions in Å of the reacting groups and the atoms that hold them, with the vacuum along +z. The slab is periodic in its plane, so two bonded atoms may be printed a cell apart. The minima and saddles are r²SCAN+rVV10's.", "the path's start": "C1 3.55 -0.01 15.49; C6 3.55 3.08 15.49; Si13 1.76 0.00 15.05; Si16 4.45 1.54 15.06; Si17 1.76 3.07 15.05; Si20 4.44 4.63 15.05; Si23 4.44 -1.55 15.05; C119 3.53 2.12 18.60; C120 3.64 0.80 18.56; H121 2.57 2.62 18.69; H122 4.40 2.77 18.51; H123 2.77 0.16 18.62; H124 4.60 0.31 18.45", "the saddle": "C1 3.55 0.00 15.50; C6 3.55 3.08 15.50; Si13 1.77 0.00 15.05; Si16 4.45 1.54 15.06; Si17 1.77 3.07 15.05; Si20 4.45 4.62 15.05; Si23 4.45 -1.55 15.05; C119 3.56 2.22 18.04; C120 3.55 0.87 18.04; H121 2.64 2.79 18.09; H122 4.48 2.78 18.09; H123 2.63 0.31 18.09; H124 4.47 0.30 18.09", "the path's end": "C1 3.55 0.11 15.68; C6 3.55 2.96 15.68; Si13 1.78 0.02 15.04; Si16 4.47 1.54 14.90; Si17 1.78 3.06 15.04; Si20 4.42 4.56 15.12; Si23 4.42 -1.49 15.12; C119 3.55 2.34 17.13; C120 3.55 0.73 17.13; H121 2.69 2.69 17.70; H122 4.44 2.68 17.68; H123 2.69 0.39 17.70; H124 4.44 0.39 17.68"}, "notes_on_the_results": {"doubts": ["The total spin changes between the reactants apart and the path's start. The crossing between the spin states wasn't calculated, and may lie higher or slow the step.", "The single point of the path's start has a force of 0.11 eV/Å, where the run that made its structure had 0.01.", "The program warned of the electronic state or energy of the path's start (changed order).", "The program warned of the electronic state or energy of the saddle (changed order)."]}, "run_times": ["relaxations with the learned potential PET-MAD and D3(BJ) (118 atoms): 44 s on 8 vCPUs (AMD EPYC).", "r²SCAN+rVV10 relaxation in our DFT code, with the learned potential PET-MAD choosing the steps, 5 runs (118 atoms): 58 to 169 s each on 16 vCPUs (AMD EPYC, Intel Xeon).", "r²SCAN+rVV10 single point in our DFT code, with a search for lower electronic states, 8 runs (118 to 124 atoms): 113 to 351 s each on 16 vCPUs (AMD EPYC, AMD EPYC 9755, Intel Xeon).", "search for the step's paths with the learned potential PET-MAD and D3(BJ) (124 atoms): 217 s on 16 vCPUs (Intel Xeon).", "r²SCAN+rVV10 relaxation of a molecule in our DFT code, with the learned potential PET-MAD choosing the steps (6 atoms): 15 s on 8 vCPUs (AMD EPYC).", "r²SCAN+rVV10 single point of a molecule in our DFT code, with a search for lower electronic states (6 atoms): 28 s on 8 vCPUs (AMD EPYC).", "r²SCAN+rVV10 search for saddles and their ends in our DFT code, with the learned potential PET-MAD choosing the steps (124 atoms): 9,631 s on 16 vCPUs (Intel Xeon).", "rev-vdW-DF2 single point of a molecule in our DFT code, with a search for lower electronic states (6 atoms): 9 s on 8 vCPUs (AMD EPYC).", "RPBE single point of a molecule in our DFT code, with a search for lower electronic states (6 atoms): 5 s on 8 vCPUs (AMD EPYC).", "HSE06-D3(BJ) single point of a molecule in our DFT code, with a search for lower electronic states (6 atoms): 13 s on 8 vCPUs (AMD EPYC).", "ωB97M-V single point of a molecule in our DFT code, with a search for lower electronic states (6 atoms): 30 s on 8 vCPUs (AMD EPYC).", "rev-vdW-DF2 single point in our DFT code, with a search for lower electronic states (118 atoms): 137 s on 16 vCPUs (AMD EPYC).", "RPBE single point in our DFT code, with a search for lower electronic states (118 atoms): 194 s on 16 vCPUs (Intel Xeon).", "HSE06-D3(BJ) single point in our DFT code, with a search for lower electronic states (118 atoms): 16 s on one H200.", "ωB97M-V single point in our DFT code, with a search for lower electronic states (118 atoms): 40 s on one H200.", "rev-vdW-DF2 single points on 3 structures in our DFT code, with a search for lower electronic states (124 atoms): 464 s on 16 vCPUs (AMD EPYC 9755).", "RPBE single points on 3 structures in our DFT code, with a search for lower electronic states (124 atoms): 380 s on 16 vCPUs (AMD EPYC 9755).", "HSE06-D3(BJ) single points on 3 structures in our DFT code, with a search for lower electronic states (124 atoms): 2,578 s on 16 vCPUs (Intel Xeon).", "ωB97M-V single points on 3 structures in our DFT code, with a search for lower electronic states (124 atoms): 11,402 s on 16 vCPUs (Intel Xeon).", "r²SCAN+rVV10 force constants by finite differences in our DFT code, 4 runs (118 to 124 atoms): 549 to 1,768 s each on 16 vCPUs (AMD EPYC, Intel Xeon).", "r²SCAN+rVV10 force constants by finite differences in our DFT code (6 atoms): 66 s on 8 vCPUs (AMD EPYC)."]}